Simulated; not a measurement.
{"formula": "Ni9Ga2Te", "space_group": "P4/mmm", "property": "relaxed structure and formation energy", "method": {"name": "r²SCAN", "program": "dft", "known_error": "On magnetic metals in our tests, it missed measured formation enthalpies by 0.08 eV per atom and volumes by 2% on average. Its competing phases and elements may have used any of our builds. Put on one zero, their energies agreed within 0.13 meV per atom in nine of ten, but about one magnetic run in fifty ended in another state."}, "notes": ["A learned potential took the relaxation's first steps, and DFT finished it. No distortion of lower symmetry was looked for, except any that an order of spins or orbitals brings, so the crystal may be unstable against one.", "The values with spin–orbit coupling rest on a further run, with no atom moved and the spins started along c. All the others leave it out.", "The hull is built from a list of measured and predicted phases of these elements, in the same method. Most of those were relaxed by a learned potential and then loosely by DFT, which in a few left the potential's cell as it was.", "In our tests the cohesive energies of 22 transition metals missed by 0.4 eV per atom on average, and a compound carries its elements' errors in proportion.", "The states at the Fermi level are averaged over about 0.1 eV.", "A label such as Ni1 counts that element's sites, in the structure's order.", "The formation energy is relative to ferromagnetic fcc Ni, α-Ga and trigonal Te.", "Our list of phases has no other structure of this formula, so none was compared."], "caution": "Some of these results are doubtful; see the notes after them.", "structure": {"cell": {"a": 3.606, "c": 10.735}, "sites": [["Ni", "1a", 0, 0, 0], ["Ni", "2e", 0, 0.5, 0.5], ["Ni", "2g", 0, 0, 0.3382], ["Ni", "4i", 0, 0.5, 0.1777], ["Ga", "2h", 0.5, 0.5, 0.3413], ["Te", "1c", 0.5, 0.5, 0]], "relaxed_in": "r²SCAN", "before_relaxation": {"source": "a calculated one from the Alexandria database", "space_group": "P4/mmm", "cell": {"a": 3.647, "c": 10.851}, "sites": [["Ni", "1a", 0, 0, 0], ["Ni", "2e", 0, 0.5, 0.5], ["Ni", "2g", 0, 0, 0.3366], ["Ni", "4i", 0, 0.5, 0.1758], ["Ga", "2h", 0.5, 0.5, 0.3412], ["Te", "1c", 0.5, 0.5, 0]]}}, "values": {"formation_energy_eV_per_atom": -0.16, "energy_above_hull_meV_per_atom": 73, "cohesive_energy_eV_per_atom": 4.31, "band_gap_eV": 0.0, "states_at_fermi_level_per_eV_per_atom": 0.64, "unenhanced_sommerfeld_coefficient_mJ_per_K2_per_mol_of_atoms": 1.5, "density_g_per_cm3": 9.46, "volume_Å3_per_atom": 11.63, "magnetic_order": "ferromagnetic", "kind_of_order_is_decided_in_this_method": false, "net_moment_μB_per_formula_unit": 1.87, "formation_energy_with_spin_orbit_eV_per_atom": -0.157, "band_gap_with_spin_orbit_eV": 0.0, "states_at_fermi_level_with_spin_orbit_per_eV_per_atom": 0.63, "dimensions_of_bonding": 3, "is_polar": false, "nearest_neighbours_Å": {"Ni–Ga": 2.48, "Ni–Ni": 2.49, "Ni–Te": 2.55}, "neighbours": {"Ni1": "4 Te at 2.55 Å and 8 Ni at 2.62 Å", "Ni2": "4 Ga at 2.48 Å and 8 Ni (4 at 2.50 and 4 at 2.55 Å) [cuboctahedron]", "Ni3": "8 Ni (4 at 2.49 and 4 at 2.50 Å) and 4 Ga at 2.55 Å [cuboctahedron]", "Ni4": "8 Ni (2 at 2.49, 4 at 2.55 and 2 at 2.62 Å), 2 Ga at 2.52 Å and 2 Te at 2.62 Å", "Ga": "12 Ni (4 at 2.48, 4 at 2.52 and 4 at 2.55 Å) [cuboctahedron]", "Te": "12 Ni (4 at 2.55 and 8 at 2.62 Å) [TeNi₁₂ cuboctahedron]"}, "shortest_distances_of_other_pairs_Å": {"Ga–Ga": 3.41}, "lowest_mixture_of_other_formulas": [{"formula": "Ni3Ga", "space_group": "Pm-3m", "share_of_atoms": 0.5, "formation_energy_eV_per_atom": -0.278, "structure_is_from": "the Materials Project"}, {"formula": "Ni5GaTe2", "space_group": "I4/mmm", "share_of_atoms": 0.333, "formation_energy_eV_per_atom": -0.28, "structure_is_by_analogy": true}, {"formula": "Ni", "share_of_atoms": 0.167}], "energy_above_that_mixture_meV_per_atom": 73}, "notes_on_the_results": {"notes": ["Through its 4 Te, Ni1 shares edges with 12 Ni, and corners with 20 Ni (Ni–Te–Ni 119 to 180°). Through its 2 Te, Ni4 shares edges with 3 Ni, and corners with 16 Ni (Ni–Te–Ni 58 to 180°). That count leaves out Ga.", "The relaxed crystal is itself among the listed phases, one from Alexandria.", "The magnetic order is undecided, since the lowest states are too close to rank with confidence. DFT often gives a metal weak moments that the real one lacks, so this one's may not be real."]}, "run_times": {"relaxation_and_ground_state": ["The learned potential PET-OMat, first guess at the structure, which DFT may not use (12 atoms): 8 s on 4 vCPUs (Intel Xeon).", "r²SCAN single point, 7 runs (12 atoms): from 9 s (256 k-points, light settings) to 60 s (256 k-points, spin-polarised, light settings) on 4 vCPUs (AMD EPYC), summing to 3.1 min.", "r²SCAN single point, 9 runs (spin-polarised): from 17 s to 46 s (both of those: 24 atoms, 128 k-points, light settings) on 16 vCPUs (AMD EPYC), summing to 4.1 min.", "r²SCAN relaxation (12 atoms, 300 k-points, spin-polarised, 5 steps): 16 s on 16 vCPUs (AMD EPYC).", "r²SCAN single point (12 atoms, 256 k-points, spin-polarised, light settings): 3.7 min on 4 vCPUs (AMD EPYC).", "r²SCAN single point, 7 runs (spin-polarised, light settings): from 68 s to 7.5 min (both of those: 24 atoms, 128 k-points) on 16 vCPUs, summing to 21 min.", "r²SCAN single point with band energies (12 atoms, 784 k-points, bands at 170 k-points, spin-polarised): 34 s on 16 vCPUs (AMD EPYC).", "r²SCAN single point with density of states (12 atoms, 128 k-points, 1,024-point k-mesh for the density of states, spin-polarised): 13 s on 16 vCPUs (AMD EPYC).", "r²SCAN+SOC single point with density of states (12 atoms, 128 k-points, 1,024-point k-mesh for the density of states): 38 s on 16 vCPUs (AMD EPYC).", "Together these used 7.5 vCPU-hours."]}}